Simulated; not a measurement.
{"formula": "Mg3HgSe4", "space_group": "Pmn2_1", "property": "Seebeck coefficient against doping and temperature", "of": {"carriers": "holes"}, "method": {"name": "Boltzmann equation at a constant relaxation time, on r²SCAN's bands with spin–orbit coupling and without rVV10", "program": "The DFT code and BoltzTraP2 26.3.1", "known_error": "In our only tests with gaps over 1 eV in r²SCAN, on three oxides and TiCoSb, whose gaps reach 2.2 eV, it fell short of all 14 measured coefficients, typically by a third. Our checks add no k-points between the lines that a note describes, so a value can occasionally be off by several times what they show, above all where many bands cross near an edge, as in a supercell."}, "notes": ["Each mass is that of one parabolic band with as many holes and the same conductivity or Seebeck coefficient.", "The values without an axis are for grains of all orientations side by side.", "While one sign of carrier conducts, the coefficient depends on how the relaxation time changes with energy, and not on its length. The second set of values has scattering in proportion to the density of states, which in doped crystals missed measurements by more, nearly always falling short, and sometimes had the wrong sign.", "The highest power factor is sought among the dopings of 10¹⁷ to 10²¹ per cm³ that give the coefficient the carriers' own sign, and leave the Fermi level within 0.5 eV of the gap.", "Doping only moves the Fermi level in the static crystal's bands, which is crude at 10²¹ per cm³. Phonon drag and polarons are left out, and whether the crystal can be so doped or so heated isn't calculated.", "The remaining notes are on the crystal's structure and ground state.", "The gap in r²SCAN+rVV10 is typically 20 to 30% too narrow, by our tests."], "values": {"net_doping_per_cm3": [1e+18, 1e+19, 1e+20, 1e+21], "seebeck_coefficient_microvolt_per_K": {"300 K": [572, 376, 193, 60], "600 K": [672, 474, 280, 113], "900 K": [729, 530, 334, 154]}, "seebeck_coefficient_with_scattering_by_density_of_states_microvolt_per_K": {"300 K": [490, 297, 136, 25], "600 K": [602, 405, 215, 55], "900 K": [659, 461, 265, 87]}, "seebeck_coefficient_by_axis_microvolt_per_K": {"a": {"300 K": [554, 359, 185, 62], "600 K": [668, 471, 279, 118], "900 K": [731, 533, 338, 160]}, "b": {"300 K": [586, 389, 199, 56], "600 K": [672, 474, 279, 106], "900 K": [723, 525, 328, 145]}, "c": {"300 K": [585, 388, 199, 61], "600 K": [676, 478, 283, 113], "900 K": [730, 532, 336, 154]}}, "conductivity_over_relaxation_time_1e18_per_ohm_m_s": {"300 K": [0.019, 0.19, 1.8, 16], "600 K": [0.017, 0.17, 1.7, 14], "900 K": [0.015, 0.15, 1.4, 13]}, "conductivity_over_relaxation_time_by_axis_1e18_per_ohm_m_s": {"a": {"300 K": [0.024, 0.24, 2.1, 18], "600 K": [0.02, 0.2, 1.9, 16], "900 K": [0.017, 0.17, 1.7, 15]}, "b": {"300 K": [0.015, 0.15, 1.6, 13], "600 K": [0.014, 0.14, 1.4, 12], "900 K": [0.012, 0.12, 1.2, 10]}, "c": {"300 K": [0.018, 0.18, 1.8, 16], "600 K": [0.017, 0.17, 1.7, 15], "900 K": [0.015, 0.15, 1.5, 13]}}, "fermi_level_below_the_valence_band_top_eV": {"300 K": [-0.1, -0.04, 0.03, 0.18], "600 K": [-0.27, -0.15, -0.02, 0.16], "900 K": [-0.46, -0.28, -0.1, 0.12]}, "conductivity_mass_in_electron_masses": {"300 K": [1.5, 1.5, 1.5, 1.8], "600 K": [1.7, 1.7, 1.7, 2.0], "900 K": [1.9, 1.9, 2.0, 2.2]}, "seebeck_mass_in_electron_masses": {"300 K": [1.8, 1.9, 2.0, 2.0], "600 K": [2.0, 2.0, 2.0, 2.1], "900 K": [2.1, 2.1, 2.1, 2.1]}, "highest_power_factor_over_relaxation_time_1e10_W_per_m_K2_s": {"300 K": 7.6, "600 K": 19, "900 K": 30}, "doping_at_that_power_factor_per_cm3": {"300 K": 3e+20, "600 K": 6e+20, "900 K": 9e+20}, "seebeck_coefficient_at_that_power_factor_microvolt_per_K": {"300 K": 130, "600 K": 146, "900 K": 159}, "gap_of_these_bands_eV": 2.05}, "structure": {"cell": {"a": 8.466, "b": 7.33, "c": 6.896}, "sites": [["Mg", "2a", 0, 0.1674, 0], ["Mg", "4b", 0.2496, 0.3337, 0.4996], ["Hg", "2a", 0, 0.833, 0.5028], ["Se", "2a", 0, 0.1767, 0.372], ["Se", "2a", 0, 0.8342, 0.8905], ["Se", "4b", 0.2425, 0.3378, 0.8718]], "relaxed_in": "r²SCAN+rVV10", "starting_structure": "a calculated one from the Alexandria database"}, "ground_state": {"method": "r²SCAN+rVV10", "program": "dft", "energy_above_hull_meV_per_atom": 30, "magnetic_order": "none"}, "notes_on_the_results": {"notes": ["The bands have a gap of 2.05 eV, against a gap of 2.15 eV without spin–orbit coupling.", "Within 0.3 eV of their top, the valence bands have maxima at Γ (one valley), at Γ (one valley, 0.03 eV lower), at the zone-boundary point k = (0, 0, 0.5) (one valley, in one spin–orbit branch, 0.25 eV lower), at the zone-boundary point k = (0, 0.5, 0) (one valley, 0.28 eV lower) and further off at other points. Here k is in the reciprocal axes of the conventional cell. Valleys with a barrier of under 15 meV between them count as one. Where the coupling parts the spins, a valley that is named for a point may lie beside it. Where two bands cross, the interpolation can make the crossing look like a valley.", "The sums count the calculated bands' states within 1.2 eV of the band edges, with BoltzTraP2's limit on the Fermi function's argument (fd._FD_XMAX) set to 60. For the second set, our script finds the mean squared velocity at each energy in bins of 0.005 meV, on up to eight randomly shifted k-meshes.", "BoltzTraP2 interpolated the bands from 281 k-points that symmetry leaves distinct, and misses further points near the edges by about 1 meV. The crystal's lattice planes lie up to 8.5 Å apart, so each k-point near a band edge was put on a line of 12 across the zone, at right angles to those planes. As a check, the sums were repeated with lines of half as many, and with a Fourier series that is smoother from one line to the next, each time with other random shifts. That changes the given tables of Seebeck coefficients and conductivities by 5% or less, with a coefficient's size taken as at least 86 μV/K and at most 500."]}, "run_times": {"this_property": ["r²SCAN single point, 2 runs (16 atoms): 12 s (24 k-points) and 42 s (96 k-points) on 4 vCPUs (AMD EPYC).", "r²SCAN single point with band energies (16 atoms, 24 k-points, bands at 54 k-points): 20 s on 16 vCPUs (AMD EPYC).", "r²SCAN single point with band energies (16 atoms, 24 k-points, bands at 9 k-points): 24 s on 4 vCPUs (AMD EPYC).", "r²SCAN+SOC single point with band energies, 3 runs (16 atoms, 24 k-points): from 42 s (bands at 26 k-points) to 85 s (bands at 65 k-points) on 16 vCPUs (AMD EPYC), summing to 3.0 min.", "r²SCAN+SOC single point with band energies, 2 runs (16 atoms, 24 k-points): 4.5 min (bands at 97 k-points) and 8.1 min (bands at 98 k-points) on 16 vCPUs (Intel Xeon).", "BoltzTraP2, band interpolation and Boltzmann transport, 3 runs (16 atoms, 24 bands): from 24 s (193 irreducible k-points) to 28 s (281 irreducible k-points) on 4 vCPUs (AMD EPYC), summing to 78 s.", "BoltzTraP2, band interpolation and search for valleys (16 atoms, 24 bands, 92 irreducible k-points): 3 s on 4 vCPUs (AMD EPYC).", "Together these used 4.4 vCPU-hours."]}}